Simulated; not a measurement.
{"formula": "EuBiW2O9", "space_group": "Pnma", "property": "the gap and the moments in a hybrid functional", "method": {"name": "a hybrid functional, starting from the crystal as relaxed in r²SCAN", "program": "dft", "settings": {"hybrid": "PBE0"}, "run_in": "PBE0", "as_run": ["The DFT code calculated the crystal as relaxed in r²SCAN, with no atom moved and in its magnetic order, in PBE0, which has 25% exact exchange at every range, with the rest of exchange and correlation from PBE."], "in_general": "Bands and any moments are made self-consistent in the hybrid from the ground state's magnetic order, with atoms held and without spin–orbit coupling. The less a crystal screens, the more exact exchange it needs. In our tests against 125 nonmagnetic solids' measured gaps, HSE06 was mostly nearer where PBE0 gave under 5 eV, which averaged 0.5 too wide. PBE0 was nearer above. Beyond 6.5 eV both fell short. The DFT code gives the levels and the moments, and our own scripts find the band edges among them.", "caveats": ["Spin–orbit coupling, which is left out, may narrow this gap. In our tests on 266 insulators with bismuth, pooled over methods from PBE and r²SCAN to hybrids and G₀W₀, it took 0.45 eV off the gap in the median, and up to 1.7."]}, "notes": ["The DFT code calculated the crystal as relaxed in r²SCAN, with no atom moved and in its magnetic order, in PBE0, which has 25% exact exchange at every range, with the rest of exchange and correlation from PBE."], "structure": {"cell": {"a": 32.385, "b": 5.664, "c": 3.994}, "sites": [["Eu", "4c", 0.1671, 0.25, 0.2326], ["Bi", "4c", 0.0274, 0.25, 0.8008], ["W", "4c", 0.2942, 0.25, 0.2965], ["W", "4c", 0.4217, 0.25, 0.7946], ["O", "4c", 0.2404, 0.25, 0.2243], ["O", "4c", 0.298, 0.25, 0.7424], ["O", "4c", 0.4275, 0.25, 0.2406], ["O", "8d", 0.0284, 0.5225, 0.234], ["O", "8d", 0.1117, 0.5036, 0.2334], ["O", "8d", 0.1784, 0.0243, 0.729]], "relaxed_in": "r²SCAN", "starting_structure": "a measured one from the Crystallography Open Database"}, "values": {"band_gap_by_PBE0_in_eV": 3.59}, "notes_on_the_results": {"notes": ["Band gap (PBE0): 3.59 eV, indirect, from a point near k = (0.17, 0.3, 0) to a point near k = (0, 0, 0.2). Both edges belong to the majority spin. The least direct gap within one spin is 3.60 eV, at a point near k = (0.17, 0.3, 0). Spin–orbit coupling, which is left out, may narrow this gap. In our tests on 266 insulators with bismuth, pooled over methods from PBE and r²SCAN to hybrids and G₀W₀, it took 0.45 eV off the gap in the median, and up to 1.7. r²SCAN's own gap is 0.35 eV, from a point near k = (0.17, 0.37, 0.5) to a point near k = (0, 0.28, 0.06), and its least direct gap within one spin is 0.41 eV. Here k is in the reciprocal axes of the conventional cell.", "Moments in PBE0: Eu 5.89 (5.93 before) μB, with a net moment of 6.00 μB per formula unit."]}, "run_times": {"this_calculation": ["PBE0 single point (52 atoms, 15 k-points, spin-polarised): 3.9 min on 32 vCPUs (AMD EPYC).", "PBE0 single point with band energies (52 atoms, 15 k-points, bands at 3 k-points, spin-polarised): 4.2 min on 32 vCPUs (Intel Xeon).", "Together these used 4.3 vCPU-hours."]}}